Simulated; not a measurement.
{"formula": "Zr3AuIn2", "space_group": "P4/mmm", "property": "surface energy and work function", "of": {"face": "(0 0 1)", "terminations": ["Zr, with In at 2.22 Å, Zr at 4.45 Å and Au at 6.43 Å beneath it as cut", "In, with Zr at 2.22 Å and Au at 4.20 Å beneath it as cut"]}, "method": {"name": "r²SCAN on a slab", "program": "dft", "known_error": "In our r²SCAN tests, work functions were 0.2 eV too low on average and up to 0.7 (37 faces of 16 crystals), and five elements' mean surface energies within 21% of measurement; compounds' are untested."}, "notes": ["The surface stress is rough: in our test on one face of a metal, it went from 0.8 to 1.9 N/m with the mesh and the thickness.", "The cut breaks 40.6 Zr–In (3.14 Å) bonds per nm², for the two new faces together.", "The slab's two sides differ, so its energy and stress are their means, and any pair of numbers is in the order of the terminations.", "The slab is bare and stoichiometric. A learned potential (PET-OMat) chose its cut and starting positions, from which r²SCAN relaxed it, with its middle held. A reconstruction may have been missed, and no other thickness was tried.", "The values leave out spin–orbit coupling."], "values": {"mean_surface_energy_J_per_m2": 1.86, "work_function_eV": [4.24, 3.77], "mean_tensile_surface_stress_averaged_over_directions_N_per_m": 0.7, "outer_atoms_move_out_from_slab_middle_A": [{"Zr": -0.06}, {"In": -0.12}]}, "structure": {"cell": {"a": 3.137, "c": 12.85}, "sites": [["Zr", "1a", 0, 0, 0], ["Zr", "2g", 0, 0, 0.3459], ["Au", "1d", 0.5, 0.5, 0.5], ["In", "2h", 0.5, 0.5, 0.173]], "relaxed_in": "r²SCAN", "starting_structure": "a calculated one from the Alexandria database", "slab": {"atoms": 6, "thickness_A": 12.8, "surface_cell": {"a": 3.14, "b": 3.14, "gamma": 90.0}}}, "ground_state": {"method": "r²SCAN", "program": "dft", "energy_above_hull_meV_per_atom": 13, "magnetic_order": "none"}, "notes_on_the_results": {"notes": ["Another cut of this face gives 1.87 J/m², as the mean of its two sides."]}, "run_times": {"this_property": ["The learned potential PET-OMat, first guess at the structure, which DFT may not use (6 atoms): 9 s on 4 vCPUs (AMD EPYC).", "The learned potential PET-OMat, screening and relaxations of candidate slabs, 3 runs (at most 112 atoms): from 20 s (1 face) to 3.2 min (14 faces) on 16 vCPUs (AMD EPYC), summing to 4.7 min.", "r²SCAN relaxation in a fixed cell, 3 runs (cell with vacuum, 5 steps): from 65 s (30 atoms, 36 k-points) to 2.8 min (60 atoms, 24 k-points) on 16 vCPUs (Intel Xeon), summing to 5.2 min.", "r²SCAN relaxation in a fixed cell, 2 runs (6 atoms, 144 k-points, cell with vacuum): 39 s (4 steps) and 44 s (5 steps) on 4 vCPUs (Intel Xeon).", "r²SCAN single point, 4 runs: from 30 s (30 atoms, 72 k-points, cell with vacuum) to 2.2 min (60 atoms, 54 k-points, cell with vacuum) on 16 vCPUs, summing to 4.4 min.", "r²SCAN single point, 5 runs (6 atoms): from 48 s (324 k-points, cell with vacuum) to 2.6 min (1,872 k-points) on 4 vCPUs (Intel Xeon), summing to 7.2 min.", "Together these used 4.4 vCPU-hours.", "These runs were for 5 cuts of its faces together."]}}